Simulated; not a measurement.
{"subject": "Diffusion of one Mo adatom on Mo(110) with Bi in a quarter of its top layer", "series": ["Adatoms on Mo(110) with Bi in a quarter of its top layer, in which the adatom changes", "Mo adatoms on Mo(110), with a solute in a quarter of its top layer, in which the solute changes"], "substrate": "The cell has Bi₄Mo₆₀ and one adatom, in 10.89 × 10.89 Å at 109°, and is 22.2 Å high. It was cut from the bcc crystal (a = 3.143 Å in r²SCAN+rVV10), with close-packed rows along x, and its lowest 32 atoms are held. The added element's arrangement is a chosen model, p(2×2), and wasn't compared with others, such as mixed, clustered or misfitted ones. The clean slab was relaxed in each semilocal method, also from one random shake, which found nothing lower by over 0.02 eV. No other reconstruction was tried, whatever the real face does.", "method": {"r²SCAN+rVV10": "Plane-wave PAW in the DFT code, with a cutoff of 450 eV (the middle of a smooth one), 3 × 3 k-points centred on Γ, Gaussian smearing of 0.15 eV extrapolated to zero, and a dipole correction. Spin is collinear, with a free moment. Each site and saddle is converged to 0.03 eV/Å on DFT's own forces, and each saddle's DFT curvature along its path is negative or nearly zero, unless a doubt says otherwise. Forces had an SCF tolerance of 1e-6 eV an atom, which is looser than the default. Each energy had the default, and the program's search for lower electronic states.", "PBEsol": "Converged in the same way at its own lattice constant (-0.4%), with a cutoff of 420 eV. r²SCAN+rVV10's points didn't give its barriers, so it had a search of its own, from those paths.", "RPBE": "Converged in the same way at its own lattice constant (+1.0%), with a cutoff of 420 eV. Its points began at r²SCAN+rVV10's, and it had no search of its own for other sites or paths.", "search": "The learned potential PET-MAD-S v1.6.0 and then PET-OMAD-S v1.0.0, corrected to this case's 54 r²SCAN+rVV10 points, proposed the structures. From 14 unlike places it found 2 sites and traced 5 paths between sites, and 4 exchanges with one surface atom, of which DFT followed the lowest if it came within about 0.6 eV of the hops. Every energy here is DFT's, but which sites a saddle joins, and the stability of each point in other directions, rest on that corrected potential.", "left_out": "The energies have no zero-point or thermal part, and no spin–orbit coupling. The cell is neutral, and the surface has no defects but those named."}, "known_errors": ["No measurement on a strained, capped, alloyed or partly covered metal was compared. Against 87 measured barriers on flat faces, mostly of metals, r²SCAN+rVV10's median error is 26% (0.08 eV), more often too high than too low, which misses our mark of 20%. Between cases that share an adatom or a substrate and differ by over 0.1 eV, it has the right order in 169 of 186 pairs, with a mean error of 47% of the mean difference. The measurements have errors too, and those of different laboratories sometimes differ severalfold. On the 67 that all three have, the median errors are 25% in r²SCAN+rVV10, 26% in PBEsol and 19% in RPBE.", "Against 26 measured adsorption energies of metal atoms, nearly all on metals, r²SCAN+rVV10's median error is 26% (0.53 eV; always guessing the measured median gives 15%), and it binds too strongly in 21. That misses our mark of 10%.", "A harder search from other starts, begun on another potential, was made for 24 random cases of this sort. It changed none of 31 barriers by over 0.03 eV, and 2 more had a value in only one of the searches. Rearranged structures are only met by chance, and it met one over 0.1 eV below the usual search's lowest in 1 of those cases. In one its lowest site was 1.6 eV (20%) higher.", "In 15 random cases on flat metals, two more layers with a finer k-mesh and more vacuum changed barriers by a mean of 0.01 eV (2% of their mean size) and at most 0.03 eV, and adsorption energies by a mean of 0.04 eV (1% or less of their mean size) and at most 0.14 eV. In 1 case the larger cell gave no barrier. In one more the two cells' lowest sites were unlike structures, 2.8 eV apart.", "In 11 random cases on flat metals, a wider cell changed barriers by a mean of 0.01 eV (3% of their mean size) and at most 0.07 eV, and adsorption energies by a mean of 0.04 eV (1% of their mean size) and at most 0.11 eV. In one more the two cells' lowest sites were unlike structures, 1.1 eV apart."], "meanings": "An adsorption energy is from the clean slab and the free atom, and is negative where the atom binds. A barrier for hopping is the highest saddle on the lowest route that was found from the adatom's lowest site to a copy of it, less that site's energy. A structure counts as rearranged, and not as a site, if an atom of the slab has left its place, or if the adatom lies over 2 Å below where it would touch the slab from above (by covalent radii). In an exchange the adatom takes a surface atom's place, and that atom becomes the adatom. Its barrier also counts from the lowest site.", "doubts": ["Some of these results are doubtful; see the notes after them."], "energies_eV": {"barrier for hopping, in the easiest direction": {"r²SCAN+rVV10": 1.307, "PBEsol": 1.353, "RPBE": 1.308}, "barrier for exchange with a surface atom": {"r²SCAN+rVV10": 0.334, "PBEsol": 0.354, "RPBE": 0.335}, "adsorption energy": {"r²SCAN+rVV10": -3.694, "PBEsol": -4.779, "RPBE": -3.62}, "energy after an exchange, from the adatom's lowest site": {"r²SCAN+rVV10": -2.683}, "adsorption energy in the rearranged structure": {"r²SCAN+rVV10": -6.815}}, "agreement_between_methods": ["The barrier for hopping spans 0.046 eV among these 3 methods, or 3% of their mean size.", "The adsorption energy spans 1.159 eV among these 3 methods, or 29% of their mean size.", "Of the easiest hop and exchange, exchange is lower in r²SCAN+rVV10, PBEsol and RPBE.", "They agree on the sign of each energy that more than one of them gives."], "routes_in_r²SCAN+rVV10": {"barrier for hopping, in the easiest direction": "Routes of this height span the whole plane. On the corrected potential one of them has 2 moves, of 2.1 and 3.3 Å, and advances by (-5.4, 0.0) Å.", "barrier for exchange with a surface atom": "On the corrected potential the Bi atom that is pushed out ends 2.9 Å from where the adatom was."}, "sites_and_saddles_in_r²SCAN+rVV10": {"lowest site": {"nearest_neighbours_A": "3 Mo at 2.44, 1 Bi at 2.80", "height_over_the_clean_slab's_outermost_atom_A": 0.84, "most_displaced_atom_of_the_slab": "Bi, by 1.20 Å, with its neighbours 1 Mo at 2.80, 1 Mo at 2.91, 2 Mo at 2.93, 2 Mo at 3.19 Å", "adatom's_Bader_charge_e": -0.06, "adatom's_Hirshfeld_moment_muB": 0.0, "change_in_the_work_function_eV": -0.22, "atoms_around_the_adatom_A": "Mo 0.00 0.00 0.00; Mo -0.95 -1.35 -1.79; Mo -1.00 1.45 -1.69; Mo 1.70 -0.46 -1.69; Bi 1.61 2.28 -0.07; Mo 0.16 0.23 -3.90; Mo -3.56 -1.26 -1.78; Mo 0.01 -3.78 -1.78"}, "saddle of the hop": {"energy_over_the_lowest_site_eV": 1.307, "place": "the site atop an atom", "nearest_neighbours_A": "1 Mo at 2.20", "height_over_the_clean_slab's_outermost_atom_A": 1.14, "most_displaced_atom_of_the_slab": "Bi, by 0.33 Å", "adatom's_Bader_charge_e": 0.2, "adatom's_Hirshfeld_moment_muB": 1.87, "cell's_moment_muB": 1.97, "change_in_the_work_function_eV": -0.24, "adatom's_rough_share_of_the_motion_along_the_path": 0.84, "atoms_around_the_adatom_A": "Mo 0.00 0.00 0.00; Mo -0.02 0.04 -2.20; Bi 0.87 -2.66 -0.85; Bi -0.91 2.68 -0.83; Mo 2.69 0.02 -2.10; Mo -2.73 0.04 -2.09; Mo -1.80 -2.52 -2.13; Mo 1.75 2.58 -2.14"}, "saddle of the exchange": {"energy_over_the_lowest_site_eV": 0.334, "nearest_neighbours_A": "1 Mo at 2.38, 2 Mo at 2.44, 1 Bi at 2.77", "height_over_the_clean_slab's_outermost_atom_A": 0.48, "most_displaced_atom_of_the_slab": "Bi, by 1.41 Å, with its neighbours 1 Mo at 2.77, 1 Mo at 2.84, 1 Mo at 2.92, 1 Mo at 2.93 Å", "adatom's_Bader_charge_e": -0.07, "adatom's_Hirshfeld_moment_muB": 0.0, "change_in_the_work_function_eV": -0.05, "adatom's_rough_share_of_the_motion_along_the_path": 0.44, "atoms_around_the_adatom_A": "Mo 0.00 0.00 0.00; Mo -1.10 -1.55 -1.44; Mo 1.78 -0.89 -1.40; Mo -1.43 1.39 -1.40; Bi 1.57 2.25 0.39; Mo 0.03 0.04 -3.52; Mo 3.63 1.31 -1.47; Mo 0.02 3.87 -1.47"}, "end of the exchange": {"energy_over_the_lowest_site_eV": -2.683, "nearest_neighbours_A": "2 Mo at 2.63, 2 Mo at 2.72, 2 Mo at 2.74, 1 Bi at 3.02, 1 Mo at 3.11, 1 Mo at 3.12", "height_over_the_clean_slab's_outermost_atom_A": -0.84, "most_displaced_atom_of_the_slab": "Bi, by 2.51 Å, with its neighbours 2 Mo at 2.82, 1 Mo at 3.02, 1 Mo at 3.17 Å", "place": "in the place of the atom that it pushed out", "adatom's_Bader_charge_e": 0.1, "adatom's_Hirshfeld_moment_muB": 0.0, "change_in_the_work_function_eV": 0.11, "atoms_around_the_adatom_A": "Mo 0.00 0.00 0.00; Mo 0.84 -2.49 -0.14; Mo 2.63 0.04 -0.14; Mo -0.78 2.60 -0.13; Mo -2.71 -0.13 -0.13; Mo 0.92 1.28 -2.24; Mo -0.90 -1.29 -2.24; Bi -1.74 1.23 2.14; Mo -1.78 1.25 -2.22; Mo 1.79 -1.27 -2.22; Mo 1.83 2.58 -0.11; Mo -1.82 -2.59 -0.11"}, "other site 1": {"energy_over_the_lowest_site_eV": 0.086, "place": "0.2 Å from a threefold site", "nearest_neighbours_A": "2 Mo at 2.43, 1 Mo at 2.53", "height_over_the_clean_slab's_outermost_atom_A": 0.82, "most_displaced_atom_of_the_slab": "Bi, by 0.44 Å", "adatom's_Bader_charge_e": -0.06, "adatom's_Hirshfeld_moment_muB": 0.0, "change_in_the_work_function_eV": -0.31, "atoms_around_the_adatom_A": "Mo 0.00 0.00 0.00; Mo -0.44 -1.61 -1.76; Mo 1.37 0.95 -1.76; Mo -1.47 1.04 -1.78; Bi 2.35 -1.66 -0.39; Bi 0.46 3.59 -0.94; Bi -3.24 -1.63 -0.94; Mo 0.47 -0.33 -3.90"}, "rearranged structure": {"energy_over_the_lowest_site_eV": -3.121, "nearest_neighbours_A": "1 Mo at 2.64, 1 Mo at 2.65, 1 Mo at 2.67, 1 Mo at 2.71, 1 Mo at 2.73, 1 Bi at 2.88, 1 Mo at 3.05, 1 Bi at 3.06, 1 Mo at 3.10, 1 Mo at 3.13", "height_over_the_clean_slab's_outermost_atom_A": -0.91, "most_displaced_atom_of_the_slab": "Bi, by 4.09 Å, with its neighbours 1 Mo at 2.77, 1 Mo at 2.85, 1 Mo at 3.06, 1 Mo at 3.16 Å", "adatom's_Bader_charge_e": 0.11, "adatom's_Hirshfeld_moment_muB": 0.0, "change_in_the_work_function_eV": 0.12, "atoms_around_the_adatom_A": "Mo 0.00 0.00 0.00; Mo -0.83 -1.27 -2.16; Mo 0.94 -2.48 -0.06; Mo -2.67 -0.04 0.00; Mo 1.03 1.27 -2.16; Mo -0.72 2.64 -0.05; Bi 2.80 -0.01 0.71; Mo -1.70 1.29 -2.17; Bi -1.68 1.25 2.24; Mo -1.75 -2.56 -0.04; Mo 1.89 -1.26 -2.15; Mo 1.88 2.61 -0.08"}}, "in_the_other_searches": {"PBEsol": {"lowest site": {"place": "a threefold site", "nearest_neighbours_A": "2 Mo at 2.43, 1 Mo at 2.49", "size_of_the_adatom's_moment_muB": 0.0}, "saddle of the easiest hop": {"place": "the site atop an atom", "nearest_neighbours_A": "1 Mo at 2.14", "size_of_the_adatom's_moment_muB": 0.0}}}, "clean_surface": {"work_function_eV": {"r²SCAN+rVV10": 4.2, "PBEsol": 4.16, "RPBE": 3.94}}, "free_atom": {"moment_muB": {"r²SCAN+rVV10": 6.0, "PBEsol": 6.0, "RPBE": 6.0}}, "notes_on_the_results": {"doubts": ["The search met a structure in which the atom has gone beneath the surface, or displaced or reacted with its atoms, and which is 3.12 eV lower in r²SCAN+rVV10 and 3.02 eV lower in PBEsol. So any barriers are those of a metastable adatom, and the barrier to that structure, which wasn't calculated, may be lower.", "In r²SCAN+rVV10 and PBEsol a path between sites that is lower than the hop leads down into a rearranged structure, on the corrected potential. It wasn't counted as a hop, so the atom may well sink or react before it hops, and no rates are given.", "At the lowest site one of the slab's atoms has moved by 1.2 Å, so the adatom is partly embedded or the surface has buckled under it."]}, "run_times": ["r²SCAN+rVV10 relaxation of a bulk metal in the DFT code (1 atoms): 9 s on 8 vCPUs (AMD EPYC).", "r²SCAN+rVV10 relaxation of a clean slab (64 atoms): 421 s on 16 vCPUs (AMD EPYC).", "search for sites and paths on the learned potential PET-MAD-S v1.6.0 (65 atoms): 428 s on 8 vCPUs (AMD EPYC).", "r²SCAN+rVV10 single points that steer the search in the DFT code, 11 runs (65 atoms): 188 to 400 s each on 16 vCPUs (AMD EPYC).", "search for sites and paths on the learned potential PET-OMAD-S v1.0.0, corrected to the DFT points so far, 19 runs (65 atoms): 217 to 917 s each on 8 vCPUs (AMD EPYC, Intel Xeon).", "r²SCAN+rVV10 points that settle a minimum, and its search for lower states, in the DFT code, 4 runs (65 atoms): 560 to 677 s each on 16 vCPUs (AMD EPYC).", "r²SCAN+rVV10 points that settle a saddle, and its search for lower states, in the DFT code, 4 runs (65 atoms): 846 to 1,305 s each on 16 vCPUs (AMD EPYC).", "r²SCAN+rVV10 single point of a clean slab, with the search for lower states, in the DFT code (64 atoms): 525 s on 16 vCPUs (AMD EPYC).", "r²SCAN+rVV10 states of a free atom in the DFT code (1 atoms): 25 s on 8 vCPUs (AMD EPYC).", "r²SCAN+rVV10 single points for the adatom's vibrations in the DFT code, 3 runs (65 atoms): 179 to 780 s each on 16 vCPUs (AMD EPYC).", "PBEsol relaxation of a bulk metal in the DFT code (1 atoms): 7 s on 8 vCPUs (AMD EPYC).", "PBEsol relaxation of a clean slab, 2 runs (64 atoms): 39 to 315 s each on 16 vCPUs (AMD EPYC).", "PBEsol single point of a clean slab, with the search for lower states, in the DFT code (64 atoms): 438 s on 16 vCPUs (Intel Xeon).", "PBEsol states of a free atom in the DFT code (1 atoms): 10 s on 8 vCPUs (AMD EPYC).", "PBEsol points that settle a minimum, and its search for lower states, in the DFT code, 4 runs (65 atoms): 308 to 473 s each on 16 vCPUs (AMD EPYC, Intel Xeon).", "PBEsol points that settle a saddle, and its search for lower states, in the DFT code, 3 runs (65 atoms): 494 to 757 s each on 16 vCPUs (AMD EPYC).", "PBEsol single points that steer the search in the DFT code, 7 runs (65 atoms): 71 to 204 s each on 16 vCPUs (AMD EPYC).", "PBEsol points that settle a minimum, and its search for lower states, in the DFT code, 3 runs (65 atoms): 31 to 43 s each on one H100.", "RPBE relaxation of a bulk metal in the DFT code (1 atoms): 7 s on 8 vCPUs (AMD EPYC).", "RPBE relaxation of a clean slab, 2 runs (64 atoms): 39 to 368 s each on 16 vCPUs (AMD EPYC, Intel Xeon).", "RPBE single point of a clean slab, with the search for lower states, in the DFT code (64 atoms): 278 s on 16 vCPUs (AMD EPYC).", "RPBE states of a free atom in the DFT code (1 atoms): 9 s on 8 vCPUs (AMD EPYC).", "RPBE points that settle a minimum, and its search for lower states, in the DFT code, 2 runs (65 atoms): 496 to 642 s each on 16 vCPUs (AMD EPYC).", "RPBE points that settle a saddle, and its search for lower states, in the DFT code, 3 runs (65 atoms): 576 to 1,129 s each on 16 vCPUs (AMD EPYC).", "r²SCAN+rVV10 points that settle a minimum, and its search for lower states, in the DFT code (65 atoms): 40 s on one H100.", "PBEsol single points that steer the search in the DFT code, 7 runs (65 atoms): 11 to 15 s each on one H100.", "PBEsol points that settle a saddle, and its search for lower states, in the DFT code (65 atoms): 52 s on one H100."]}